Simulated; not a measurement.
{"series": "H in the O vacancy → the vacancy + H on a nearby anion, in a cell of charge +1, at the vacancy that O44 leaves in a stack of amorphous HfO₂ on amorphous SiO₂, and in stacks of the same bonding, by the share of Zr among Hf and Zr", "what_changes": "the share of Zr among Hf and Zr", "about": "These values are gathered from the members' own records, and the series may have further members that aren't given here. A pair of members is compared in the methods that have both. The methods disagree on it if two put it in opposite orders, each by more than any stated margin, and it's otherwise too close to tell if one is within that margin. Signs are counted likewise. A percentage is null where the mean size is within the margin. Agreement between methods doesn't show that they're right.", "quantities": [{"quantity": "the barrier from the start, in eV", "methods_and_checks": ["Plane-wave PAW DFT, with waves that fade out about a cutoff of 510 eV and end at 561, the one k-point (¼, ¼, ¼) and 0.01 eV of Gaussian smearing. A learned potential proposed each route, and r²SCAN and HSE06 each relaxed its ends and its elastic band, unless a member's note says otherwise. The other hybrids are single points on HSE06's path, and the other functionals on r²SCAN's. Each member has its own lowest route, so the partner atoms can differ, as well as what the series changes. A route has a start and an end. Each is this route's own local minimum, with the reactants or the products side by side, and their lowest form can lie well under it. Against 10 measured activation energies of H₂'s reaction with dangling bonds and of the H's loss, with zero-point terms, HSE06 was 0.35 eV off on average (16% of their size). That missed our marks, but beat predicting no change between like cases. The others' mean misses were: HISS 0.36 eV (17%), r²SCAN 0.39 eV (18%). At the Si and Ge of a channel, its barriers counted from H₂ in the gas were on average 0.33 eV too low (21%), and its energies to free an H atom 0.48 eV too high (18%). Some of the measured barriers count from H₂ dissolved in the oxide, which could move that first error by 0.1 eV (6%) either way. Those are all in Si, SiGe, SiC or SiO₂, and no other material's, passivant's or step's energy was checked."], "members": [{"member": "0%: a vacancy of O, with amorphous HfO₂", "note": "In HSE06 an atom over 5 Å away moves by over 0.4 Å between the ends, so the energies may include a change in the stack itself. In r²SCAN the path passes a well of at least 0.23 eV, so it is more than one step, and only one of its tops was climbed. The two paths differ in whether Hf40–O207 changes, so some of the functionals' spread may come from that.", "HSE06": 2.5, "HISS": 2.74, "r²SCAN": 2.55}, {"member": "100%: a vacancy of O, with amorphous ZrO₂", "note": "In HSE06 and r²SCAN an atom over 5 Å away moves by over 0.4 Å between the ends, so the energies may include a change in the stack itself.", "HSE06": 2.52, "HISS": 2.75, "r²SCAN": 2.51}], "agreement": {"margin": 0.05, "all methods": {"on_each_member's_sign": {"agree": 2, "disagree": 0}, "on_each_pair's_order": {"agree": 0, "disagree": 0, "too_close_to_tell": 1}}, "HISS against HSE06": {"on_each_member's_sign": {"agree": 2, "disagree": 0}, "on_each_pair's_order": {"agree": 0, "disagree": 0, "too_close_to_tell": 1}, "mean_difference": 0.235, "mean_absolute_difference_as_percent_of_the_mean_size": 9.4, "mean_absolute_difference_in_changes_between_members_as_percent_of_their_mean_size": null}, "r²SCAN against HSE06": {"on_each_member's_sign": {"agree": 2, "disagree": 0}, "on_each_pair's_order": {"agree": 0, "disagree": 0, "too_close_to_tell": 1}, "mean_difference": 0.02, "mean_absolute_difference_as_percent_of_the_mean_size": 1.2, "mean_absolute_difference_in_changes_between_members_as_percent_of_their_mean_size": null}}}, {"quantity": "the reverse barrier, in eV", "methods_and_checks": ["Plane-wave PAW DFT, with waves that fade out about a cutoff of 510 eV and end at 561, the one k-point (¼, ¼, ¼) and 0.01 eV of Gaussian smearing. A learned potential proposed each route, and r²SCAN and HSE06 each relaxed its ends and its elastic band, unless a member's note says otherwise. The other hybrids are single points on HSE06's path, and the other functionals on r²SCAN's. Each member has its own lowest route, so the partner atoms can differ, as well as what the series changes. A route has a start and an end. Each is this route's own local minimum, with the reactants or the products side by side, and their lowest form can lie well under it. Against 10 measured activation energies of H₂'s reaction with dangling bonds and of the H's loss, with zero-point terms, HSE06 was 0.35 eV off on average (16% of their size). That missed our marks, but beat predicting no change between like cases. The others' mean misses were: HISS 0.36 eV (17%), r²SCAN 0.39 eV (18%). At the Si and Ge of a channel, its barriers counted from H₂ in the gas were on average 0.33 eV too low (21%), and its energies to free an H atom 0.48 eV too high (18%). Some of the measured barriers count from H₂ dissolved in the oxide, which could move that first error by 0.1 eV (6%) either way. Those are all in Si, SiGe, SiC or SiO₂, and no other material's, passivant's or step's energy was checked."], "members": [{"member": "0%: a vacancy of O, with amorphous HfO₂", "note": "In HSE06 an atom over 5 Å away moves by over 0.4 Å between the ends, so the energies may include a change in the stack itself. In r²SCAN the path passes a well of at least 0.23 eV, so it is more than one step, and only one of its tops was climbed. The two paths differ in whether Hf40–O207 changes, so some of the functionals' spread may come from that.", "HSE06": 0.47, "HISS": 0.52, "r²SCAN": 0.45}, {"member": "100%: a vacancy of O, with amorphous ZrO₂", "note": "In HSE06 and r²SCAN an atom over 5 Å away moves by over 0.4 Å between the ends, so the energies may include a change in the stack itself.", "HSE06": 0.46, "HISS": 0.51, "r²SCAN": 0.43}], "agreement": {"margin": 0.05, "all methods": {"on_each_member's_sign": {"agree": 2, "disagree": 0}, "on_each_pair's_order": {"agree": 0, "disagree": 0, "too_close_to_tell": 1}}, "HISS against HSE06": {"on_each_member's_sign": {"agree": 2, "disagree": 0}, "on_each_pair's_order": {"agree": 0, "disagree": 0, "too_close_to_tell": 1}, "mean_difference": 0.05, "mean_absolute_difference_as_percent_of_the_mean_size": 10.8, "mean_absolute_difference_in_changes_between_members_as_percent_of_their_mean_size": null}, "r²SCAN against HSE06": {"on_each_member's_sign": {"agree": 2, "disagree": 0}, "on_each_pair's_order": {"agree": 0, "disagree": 0, "too_close_to_tell": 1}, "mean_difference": -0.025, "mean_absolute_difference_as_percent_of_the_mean_size": 5.4, "mean_absolute_difference_in_changes_between_members_as_percent_of_their_mean_size": null}}}, {"quantity": "the reaction energy, in eV", "methods_and_checks": ["Plane-wave PAW DFT, with waves that fade out about a cutoff of 510 eV and end at 561, the one k-point (¼, ¼, ¼) and 0.01 eV of Gaussian smearing. A learned potential proposed each route, and r²SCAN and HSE06 each relaxed its ends and its elastic band, unless a member's note says otherwise. The other hybrids are single points on HSE06's path, and the other functionals on r²SCAN's. Each member has its own lowest route, so the partner atoms can differ, as well as what the series changes. A route has a start and an end. Each is this route's own local minimum, with the reactants or the products side by side, and their lowest form can lie well under it. Against 10 measured activation energies of H₂'s reaction with dangling bonds and of the H's loss, with zero-point terms, HSE06 was 0.35 eV off on average (16% of their size). That missed our marks, but beat predicting no change between like cases. The others' mean misses were: HISS 0.36 eV (17%), r²SCAN 0.39 eV (18%). At the Si and Ge of a channel, its barriers counted from H₂ in the gas were on average 0.33 eV too low (21%), and its energies to free an H atom 0.48 eV too high (18%). Some of the measured barriers count from H₂ dissolved in the oxide, which could move that first error by 0.1 eV (6%) either way. Those are all in Si, SiGe, SiC or SiO₂, and no other material's, passivant's or step's energy was checked."], "members": [{"member": "0%: a vacancy of O, with amorphous HfO₂", "note": "In HSE06 an atom over 5 Å away moves by over 0.4 Å between the ends, so the energies may include a change in the stack itself. In r²SCAN the path passes a well of at least 0.23 eV, so it is more than one step, and only one of its tops was climbed. The two paths differ in whether Hf40–O207 changes, so some of the functionals' spread may come from that.", "HSE06": 2.03, "HISS": 2.22, "r²SCAN": 2.1}, {"member": "100%: a vacancy of O, with amorphous ZrO₂", "note": "In HSE06 and r²SCAN an atom over 5 Å away moves by over 0.4 Å between the ends, so the energies may include a change in the stack itself.", "HSE06": 2.06, "HISS": 2.24, "r²SCAN": 2.08}], "agreement": {"margin": 0.05, "all methods": {"on_each_member's_sign": {"agree": 2, "disagree": 0}, "on_each_pair's_order": {"agree": 0, "disagree": 0, "too_close_to_tell": 1}}, "HISS against HSE06": {"on_each_member's_sign": {"agree": 2, "disagree": 0}, "on_each_pair's_order": {"agree": 0, "disagree": 0, "too_close_to_tell": 1}, "mean_difference": 0.185, "mean_absolute_difference_as_percent_of_the_mean_size": 9.0, "mean_absolute_difference_in_changes_between_members_as_percent_of_their_mean_size": null}, "r²SCAN against HSE06": {"on_each_member's_sign": {"agree": 2, "disagree": 0}, "on_each_pair's_order": {"agree": 0, "disagree": 0, "too_close_to_tell": 1}, "mean_difference": 0.045, "mean_absolute_difference_as_percent_of_the_mean_size": 2.2, "mean_absolute_difference_in_changes_between_members_as_percent_of_their_mean_size": null}}}]}